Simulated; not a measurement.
{"material": "Re on AlGaAs₂(110)", "family": "semiconductors under one contact", "design": {"semiconductor": "AlGaAs2", "face": "(110)", "contact": "Re"}, "name": "Re on AlGaAs₂(110)", "semiconductor": "AlGaAs2", "semiconductor_face": "(110)", "contact": "Re", "contact_structure": "hcp", "contact_space_group": "P6_3/mmc", "spin": "none, so any magnetic order is left out", "terminating_element": null, "segregated_element": null, "method": "Periodic cells of alternating semiconductor and contact, each with two interfaces and its own orientation of the contact, which takes the strain. The learned potential PET-MAD chose each cell's endings and arrangement. Our DFT code then relaxed all but the semiconductor's middle in r²SCAN (PAW, 480 eV). A barrier joins r²SCAN's Fermi level to the bulk's HSE06 band edges through the electrostatic potential in that middle, with spin–orbit coupling in the valence edge. It and the interface energy are means of the cell's two interfaces. The interface energy is against the bulk semiconductor and the strained contact, whose strain energy is the learned potential's, at the chemical potentials given, which are in the middle of any range that is left free, and against the pure element for any added atoms. That with no reservoir has each cell at the potentials that favour it least, of those that the two crystals allow with the difference between the two mixed elements held as given. A relaxation has settled once its forces are under 0.12 eV/Å and the next step promises under 0.03 eV, or once they are under 0.35 eV/Å and two steps have gained under 0.03 eV.", "check_against_measurements": {"summary": "The calculated electron barriers were compared with 84 published values, for cleanly laid metals and a few silicides on 16 semiconductors, and their difference between two semiconductors under one contact was 0.42 eV off (root mean square), or 0.38 eV without two partly finished cases. Diamond, SiC, GaN and ZnO were then set aside, as their barriers had been 0.6 to 1.2 eV off in separate checks of changing the contact, and on the other eleven it was 0.30 eV off, against 0.58 eV for predicting none, with barriers that were 0.16 eV too low on average, and nearly 0.4 eV on ZnS, ZnTe and CdTe. The difference between two contacts on one III–V crystal was worse than predicting none, and so was that between two nitrides or other such compounds on Si or Ge. On Ge, counting a later comparison, six of the seven contacts that were calculated under 0.35 eV measure 0.49 to 0.60. The ordered alloys, InAs, GaSb, AlSb, AlP, BP, BAs, BeTe, CdSe, the polar faces of CdS, compound contacts on any of these but Si and Ge, hole barriers, interface energies and the effect of changing the face are unchecked.", "properties": {"electron barrier": {"bar": "missed, with an error in a change of 0.42 eV, against a bar of 0.40 and 1.50 for predicting no change, once two partly finished cases are counted", "least_change_taken_as_resolved": "0.45 eV"}}, "failed": {"a barrier's change between two contacts on one III–V crystal": "an error in a change of 0.22 eV, against a bar of 0.40 and 0.17 for predicting no change", "a barrier's change between two nitrides or other such compounds on Si or Ge": "an error in a change of 0.36 eV, against a bar of 0.40 and 0.26 for predicting no change"}}, "notes": ["arsenic's chemical potential is against its layers as r²SCAN relaxed them, which lie much further apart than in grey arsenic", "every interface is clean and at 0 K; the search lets the outer 3 to 4 Å of each crystal mix, which for a reactive metal can take up most or all of the contact, as that may be only 11 Å thick", "the search is short and can miss the lowest arrangement, and the barriers have no image lowering or band bending", "the k-mesh is shifted to leave out the zone's centre, so states at a band's very edge aren't sampled; a negative barrier means that the Fermi level lies in the band, and its size is rough", "VASP supplied the band edges' small steps from the k-mesh to the true extrema, and the spin–orbit shift", "the two mixed elements' chemical potentials differ as the energies of formation of AlAs and GaAs do, or as nearly as the contact allows", "AlGaAs₂ is an ordered crystal, which stands for the alloy with equal parts", "a parent compound's calculated gap is 0.2 to 0.4 eV too narrow, so this crystal's is probably narrower than the real alloy's"], "electron_barrier_eV": 0.61, "hole_barrier_eV": 1.13, "hse06_band_gap_eV": 1.74, "interface_energy_J_per_m2": 1.78, "interface_energy_with_no_reservoir_J_per_m2": 1.81, "values_are": "means over the cells", "cells_without_a_result": 0, "barrier_standard_error_eV": 0.09, "barrier_standard_error_is": "from the difference between a cell's two interfaces", "chemical_potentials_against_the_elements_eV": {"Al": -0.79, "Ga": -0.45, "As": -0.45, "Re": 0.0}, "cells": [{"contact_face": "(0001)", "contact_strains_percent": [0.1, -6.0], "area_angstrom2": 68.3, "formula": "Al21As47Ga24Re77", "electron_barrier_eV": 0.54, "hole_barrier_eV": 1.2, "interface_energy_J_per_m2": 1.71, "k_mesh": [4, 4, 1], "largest_force_eV_per_angstrom": 0.091, "relaxation_settled": true, "thickest_mixed_layer_angstrom": 0.0, "contact_atoms": 77, "contact_atoms_over_3.6_angstrom_from_the_semiconductors": 55, "structure_from_the_learned_potential": {"lattice_angstrom": [[4.015, 5.667, 0.0], [-8.029, 5.667, 0.0], [-2.202, -2.06, 46.284]], "species": ["Re", "Re", "Re", "Re", "Re", "Re", "Re", "Re", "Re", "Re", "Re", "Re", "Re", "Re", "Re", "Re", "Re", "Re", "Re", "Re", "Re", "Re", "As", "As", "As", "As", "Ga", "Ga", "Ga", "Al", "Al", "Al", "As", "As", "As", "As", "As", "As", "Ga", "Ga", "Ga", "Al", "Al", "Al", "As", "As", "As", "Ga", "As", "Ga", "As", "Ga", "As", "Al", "Al", "Al", "As", "As", "As", "Ga", "As", "Ga", "As", "Ga", "As", "Al", "Al", "Al", "As", "As", "As", "Ga", "As", "Ga", "As", "Ga", "As", "Al", "Al", "Al", "As", "As", "As", "Ga", "As", "Ga", "As", "Ga", "As", "As", "As", "As", "Al", "Al", "Al", "Ga", "Ga", "Ga", "As", "As", "As", "As", "As", "As", "Al", "Al", "Al", "Ga", "Ga", "Ga", "As", "As", "As", "As", "Re", "Re", "Re", "Re", "Re", "Re", "Re", "Re", "Re", "Re", "Re", "Re", "Re", "Re", "Re", "Re", "Re", "Re", "Re", "Re", "Re", "Re", "Re", "Re", "Re", "Re", "Re", "Re", "Re", "Re", "Re", "Re", "Re", "Re", "Re", "Re", "Re", "Re", "Re", "Re", "Re", "Re", "Re", "Re", "Re", "Re", "Re", "Re", "Re", "Re", "Re", "Re", "Re", "Re", "Re"], "cartesian_positions_angstrom": [[-3.911, 3.629, -18.654], [-0.644, 6.728, -18.654], [-2.462, 8.781, -18.613], [-1.368, 4.132, -18.599], [1.216, 4.652, -18.606], [0.474, 2.09, -18.592], [-5.742, 5.695, -18.592], [-3.187, 6.2, -18.569], [-4.301, 10.842, -18.557], [-5.01, 8.26, -18.552], [1.935, 7.21, -18.534], [-0.268, 5.23, -16.493], [0.47, 7.804, -16.476], [-7.186, 6.239, -16.448], [-5.328, 4.165, -16.441], [-0.944, 2.672, -16.399], [-4.647, 6.754, -16.373], [-3.907, 9.331, -16.37], [-2.058, 7.24, -16.363], [-2.8, 4.676, -16.349], [1.585, 3.114, -16.281], [2.289, 5.715, -16.127], [-2.392, 8.75, -14.442], [-2.19, 1.87, -14.373], [-1.607, 5.774, -14.369], [-6.079, 7.205, -14.231], [0.745, 4.597, -14.238], [-4.275, 5.121, -14.219], [-4.099, 10.994, -14.132], [-2.007, 2.833, -12.116], [-5.964, 8.352, -11.989], [-2.067, 8.647, -11.993], [0.106, 4.079, -11.964], [-4.01, 4.246, -11.961], [-4.116, 9.969, -11.91], [-2.003, 7.062, -10.119], [1.993, 7.129, -10.076], [-5.996, 7.008, -9.984], [0.032, 5.673, -10.067], [-3.988, 5.646, -9.972], [-4.062, 11.372, -9.945], [-2.002, 8.471, -8.055], [-6.025, 8.497, -8.018], [-2.004, 2.836, -8.023], [0.001, 4.251, -8.058], [-4.013, 9.888, -8.014], [-4.011, 4.216, -8.007], [-4.015, 5.667, -6.022], [-2.007, 7.089, -6.022], [4.015, 5.667, -6.022], [-6.022, 7.089, -6.022], [0.0, 5.667, -6.022], [-2.007, 1.422, -6.022], [-2.007, 8.5, -4.015], [2.007, 2.833, -4.015], [-2.007, 2.833, -4.015], [-4.015, 4.245, -4.015], [-4.015, 9.911, -4.015], [0.0, 4.245, -4.015], [-4.015, 5.667, -2.007], [-2.007, 7.089, -2.007], [4.015, 5.667, -2.007], [-6.022, 7.089, -2.007], [0.0, 5.667, -2.007], [-2.007, 1.422, -2.007], [-2.007, 8.5, 0.0], [-6.022, 8.5, 0.0], [-2.007, 2.833, 0.0], [-4.015, 4.245, 0.0], [-4.015, 9.911, 0.0], [0.0, 4.245, 0.0], [-4.015, 5.667, 2.007], [-2.007, 7.089, 2.007], [4.015, 5.667, 2.007], [-6.022, 7.089, 2.007], [0.0, 5.667, 2.007], [-2.007, 1.422, 2.007], [-2.007, 8.5, 4.015], [-6.022, 8.5, 4.015], [-2.007, 2.833, 4.015], [-4.015, 4.245, 4.015], [-4.015, 9.911, 4.015], [0.0, 4.245, 4.015], [-4.015, 5.667, 6.022], [-2.007, 7.089, 6.022], [4.015, 5.667, 6.022], [-6.022, 7.089, 6.022], [0.0, 5.667, 6.022], [-2.007, 1.422, 6.022], [-4.016, 9.884, 8.008], [-0.004, 4.222, 8.015], [-4.019, 4.252, 8.057], [-2.01, 8.504, 8.022], [-2.015, 2.831, 8.018], [-6.022, 8.471, 8.054], [-0.057, 5.709, 9.944], [-3.998, 11.314, 9.973], [-3.994, 5.674, 10.066], [2.023, 7.011, 9.986], [-2.032, 7.13, 10.074], [-6.028, 7.064, 10.119], [-0.116, 4.304, 11.909], [-4.023, 9.912, 11.963], [-3.923, 4.079, 11.963], [1.932, 2.984, 11.994], [-1.962, 2.687, 11.991], [-2.021, 8.499, 12.115], [-0.098, 5.347, 14.125], [-4.272, 10.794, 14.218], [-3.284, 4.607, 14.229], [1.928, 7.203, 14.235], [-5.639, 5.771, 14.374], [-2.199, 7.535, 14.372], [1.608, 3.089, 14.444], [-1.741, 5.715, 16.122], [-2.448, 3.117, 16.282], [-6.09, 7.242, 16.362], [-2.816, 10.343, 16.358], [-0.649, 1.09, 16.371], [0.094, 3.667, 16.37], [-0.963, 8.336, 16.41], [2.688, 4.166, 16.439], [0.827, 6.238, 16.455], [-3.558, 7.802, 16.471], [-4.298, 5.227, 16.492], [-2.095, 7.21, 18.535], [-1.009, 2.594, 18.546], [-0.302, 5.176, 18.56], [-7.217, 6.202, 18.565], [2.275, 5.695, 18.588], [-2.812, 4.654, 18.6], [1.538, 3.116, 18.607], [0.461, 7.758, 18.59], [-5.396, 4.134, 18.602], [-3.926, 9.295, 18.649], [-4.674, 6.73, 18.647], [-6.119, 7.251, 20.89], [-2.828, 10.354, 20.9], [-3.548, 7.764, 20.877], [0.084, 3.646, 20.856], [-0.638, 1.071, 20.876], [2.642, 4.16, 20.882], [-1.735, 5.707, 20.896], [-2.462, 3.126, 20.873], [0.82, 6.214, 20.854], [-4.281, 5.179, 20.864], [-1.004, 8.27, 20.859], [-7.218, 6.2, 23.154], [-3.934, 9.291, 23.146], [-4.664, 6.714, 23.135], [-1.01, 2.593, 23.142], [2.272, 5.686, 23.148], [1.542, 3.108, 23.144], [-2.836, 4.65, 23.147], [0.451, 7.738, 23.13], [-0.277, 5.166, 23.127], [-5.391, 4.134, 23.126], [-2.107, 7.226, 23.153], [-6.119, 7.255, 25.425], [-2.826, 10.343, 25.408], [-3.561, 7.764, 25.402], [0.091, 3.646, 25.388], [-0.637, 1.064, 25.41], [2.643, 4.154, 25.424], [-1.721, 5.7, 25.404], [-2.458, 3.115, 25.415], [0.82, 6.211, 25.422], [-4.294, 5.19, 25.389], [-0.998, 8.292, 25.381]]}, "structure_relaxed_in_r2scan": {"lattice_angstrom": [[4.015, 5.667, 0.0], [-8.029, 5.667, 0.0], [-2.191, -2.078, 46.442]], "species": ["Re", "Re", "Re", "Re", "Re", "Re", "Re", "Re", "Re", "Re", "Re", "Re", "Re", "Re", "Re", "Re", "Re", "Re", "Re", "Re", "Re", "Re", "As", "As", "As", "As", "Ga", "Ga", "Ga", "Al", "Al", "Al", "As", "As", "As", "As", "As", "As", "Ga", "Ga", "Ga", "Al", "Al", "Al", "As", "As", "As", "Ga", "As", "Ga", "As", "Ga", "As", "Al", "Al", "Al", "As", "As", "As", "Ga", "As", "Ga", "As", "Ga", "As", "Al", "Al", "Al", "As", "As", "As", "Ga", "As", "Ga", "As", "Ga", "As", "Al", "Al", "Al", "As", "As", "As", "Ga", "As", "Ga", "As", "Ga", "As", "As", "As", "As", "Al", "Al", "Al", "Ga", "Ga", "Ga", "As", "As", "As", "As", "As", "As", "Al", "Al", "Al", "Ga", "Ga", "Ga", "As", "As", "As", "As", "Re", "Re", "Re", "Re", "Re", "Re", "Re", "Re", "Re", "Re", "Re", "Re", "Re", "Re", "Re", "Re", "Re", "Re", "Re", "Re", "Re", "Re", "Re", "Re", "Re", "Re", "Re", "Re", "Re", "Re", "Re", "Re", "Re", "Re", "Re", "Re", "Re", "Re", "Re", "Re", "Re", "Re", "Re", "Re", "Re", "Re", "Re", "Re", "Re", "Re", "Re", "Re", "Re", "Re", "Re"], "cartesian_positions_angstrom": [[-3.921, 3.657, -18.723], [-0.639, 6.743, -18.776], [-2.463, 8.823, -18.603], [-1.361, 4.146, -18.646], [1.239, 4.686, -18.61], [0.482, 2.128, -18.616], [-5.739, 5.715, -18.626], [-3.166, 6.232, -18.601], [-4.301, 10.883, -18.644], [-5.008, 8.265, -18.66], [1.927, 7.252, -18.495], [-0.254, 5.258, -16.569], [0.477, 7.843, -16.48], [-7.207, 6.268, -16.508], [-5.334, 4.202, -16.46], [-0.968, 2.702, -16.396], [-4.637, 6.782, -16.461], [-3.908, 9.345, -16.484], [-2.025, 7.284, -16.414], [-2.812, 4.738, -16.475], [1.566, 3.122, -16.333], [2.316, 5.739, -16.12], [-2.442, 8.759, -14.458], [-2.248, 1.869, -14.357], [-1.635, 5.802, -14.422], [-6.064, 7.228, -14.266], [0.728, 4.583, -14.29], [-4.262, 5.144, -14.27], [-4.092, 10.916, -14.174], [-2.008, 2.848, -12.105], [-5.975, 8.354, -11.995], [-2.073, 8.649, -11.995], [0.098, 4.099, -11.98], [-4.021, 4.261, -11.988], [-4.12, 9.975, -11.902], [-2.002, 7.072, -10.097], [1.984, 7.141, -10.052], [-6.003, 7.016, -9.975], [0.03, 5.675, -10.074], [-3.99, 5.652, -9.988], [-4.071, 11.385, -9.942], [-2.003, 8.482, -8.059], [-6.029, 8.504, -8.027], [-2.008, 2.847, -8.024], [0.0, 4.264, -8.049], [-4.017, 9.9, -8.006], [-4.012, 4.233, -8.006], [-4.015, 5.667, -6.022], [-2.007, 7.089, -6.022], [4.015, 5.667, -6.022], [-6.022, 7.089, -6.022], [0.0, 5.667, -6.022], [-2.007, 1.422, -6.022], [-2.007, 8.5, -4.015], [2.007, 2.833, -4.015], [-2.007, 2.833, -4.015], [-4.015, 4.245, -4.015], [-4.015, 9.911, -4.015], [0.0, 4.245, -4.015], [-4.015, 5.667, -2.007], [-2.007, 7.089, -2.007], [4.015, 5.667, -2.007], [-6.022, 7.089, -2.007], [0.0, 5.667, -2.007], [-2.007, 1.422, -2.007], [-2.007, 8.5, 0.0], [-6.022, 8.5, 0.0], [-2.007, 2.833, 0.0], [-4.015, 4.245, 0.0], [-4.015, 9.911, 0.0], [0.0, 4.245, 0.0], [-4.015, 5.667, 2.007], [-2.007, 7.089, 2.007], [4.015, 5.667, 2.007], [-6.022, 7.089, 2.007], [0.0, 5.667, 2.007], [-2.007, 1.422, 2.007], [-2.007, 8.5, 4.015], [-6.022, 8.5, 4.015], [-2.007, 2.833, 4.015], [-4.015, 4.245, 4.015], [-4.015, 9.911, 4.015], [0.0, 4.245, 4.015], [-4.015, 5.667, 6.022], [-2.007, 7.089, 6.022], [4.015, 5.667, 6.022], [-6.022, 7.089, 6.022], [0.0, 5.667, 6.022], [-2.007, 1.422, 6.022], [-4.013, 9.899, 8.006], [-0.002, 4.233, 8.005], [-4.016, 4.263, 8.048], [-2.009, 8.513, 8.025], [-2.016, 2.836, 8.027], [-6.018, 8.48, 8.06], [-0.057, 5.715, 9.942], [-3.993, 11.317, 9.99], [-3.986, 5.671, 10.075], [2.025, 7.014, 9.975], [-2.033, 7.137, 10.051], [-6.018, 7.069, 10.098], [-0.105, 4.302, 11.899], [-4.025, 9.926, 11.992], [-3.92, 4.093, 11.978], [1.94, 2.976, 11.998], [-1.961, 2.683, 11.998], [-2.013, 8.514, 12.102], [-0.075, 5.248, 14.167], [-4.262, 10.797, 14.279], [-3.303, 4.559, 14.294], [1.958, 7.216, 14.267], [-5.649, 5.801, 14.43], [-2.24, 7.551, 14.361], [1.562, 3.089, 14.463], [-1.706, 5.734, 16.082], [-2.454, 3.109, 16.34], [-6.045, 7.28, 16.417], [-2.812, 10.402, 16.483], [-0.63, 1.099, 16.461], [0.092, 3.67, 16.49], [-0.971, 8.368, 16.406], [2.686, 4.193, 16.468], [0.811, 6.254, 16.52], [-3.542, 7.84, 16.483], [-4.262, 5.26, 16.579], [-2.094, 7.242, 18.504], [-0.988, 2.585, 18.667], [-0.3, 5.209, 18.65], [-7.186, 6.22, 18.596], [2.285, 5.7, 18.644], [-2.776, 4.669, 18.616], [1.546, 3.145, 18.623], [0.479, 7.784, 18.618], [-5.382, 4.136, 18.664], [-3.926, 9.321, 18.713], [-4.663, 6.737, 18.785], [-6.117, 7.286, 21.004], [-2.813, 10.4, 20.954], [-3.517, 7.802, 20.934], [0.109, 3.669, 20.924], [-0.617, 1.073, 20.965], [2.655, 4.174, 20.979], [-1.729, 5.735, 21.024], [-2.449, 3.161, 20.945], [0.832, 6.262, 20.905], [-4.247, 5.196, 20.937], [-0.998, 8.287, 20.955], [-7.208, 6.193, 23.296], [-3.933, 9.298, 23.195], [-4.655, 6.715, 23.146], [-1.002, 2.6, 23.17], [2.272, 5.697, 23.238], [1.553, 3.11, 23.304], [-2.829, 4.654, 23.282], [0.456, 7.754, 23.213], [-0.26, 5.173, 23.152], [-5.389, 4.14, 23.186], [-2.095, 7.232, 23.286], [-6.089, 7.272, 25.526], [-2.807, 10.344, 25.5], [-3.551, 7.782, 25.46], [0.097, 3.676, 25.464], [-0.629, 1.108, 25.487], [2.659, 4.199, 25.525], [-1.694, 5.73, 25.497], [-2.426, 3.126, 25.51], [0.826, 6.223, 25.498], [-4.284, 5.227, 25.449], [-0.977, 8.329, 25.494]]}}, {"contact_face": "(0001)", "contact_strains_percent": [0.3, -6.1], "area_angstrom2": 68.3, "formula": "Al22As43Ga21Re64", "electron_barrier_eV": 0.73, "hole_barrier_eV": 1.01, "interface_energy_J_per_m2": 1.73, "rough_electron_barriers_at_the_semiconductors_upper_and_lower_faces_from_the_field_in_its_middle_eV": [0.99, 0.47], "k_mesh": [4, 4, 1], "largest_force_eV_per_angstrom": 0.04, "relaxation_settled": true, "thickest_mixed_layer_angstrom": 0.5, "contact_atoms": 64, "contact_atoms_over_3.6_angstrom_from_the_semiconductors": 37, "structure_from_the_learned_potential": {"lattice_angstrom": [[4.015, 5.667, 0.0], [-8.029, 5.667, 0.0], [-2.305, 1.124, 41.881]], "species": ["Re", "Re", "Re", "Re", "Re", "Re", "Re", "Re", "Re", "Re", "Re", "Re", "Re", "Al", "Re", "Re", "Re", "Re", "Re", "Re", "Re", "Re", "Al", "As", "Al", "As", "Al", "As", "As", "As", "As", "Ga", "Ga", "Ga", "Al", "Al", "Al", "As", "As", "As", "Ga", "As", "Ga", "As", "Ga", "As", "Al", "Al", "Al", "As", "As", "As", "Ga", "As", "Ga", "As", "Ga", "As", "Al", "Al", "Al", "As", "As", "As", "Ga", "As", "Ga", "As", "Ga", "As", "Al", "Al", "Al", "As", "As", "As", "Ga", "As", "Ga", "As", "Ga", "As", "As", "As", "As", "Al", "Al", "Al", "Ga", "Ga", "Ga", "As", "As", "As", "As", "Al", "Al", "As", "As", "Al", "Ga", "Ga", "As", "As", "As", "As", "Re", "Ga", "Re", "Re", "Re", "Re", "Re", "Re", "Re", "Re", "Re", "Re", "Re", "Re", "Re", "Re", "Re", "Re", "Re", "Re", "Re", "Re", "Re", "Re", "Re", "Re", "Re", "Re", "Re", "Re", "Re", "Re", "Re", "Re", "Re", "Re", "Re", "Re", "Re", "Re", "Re", "Re", "Re", "Re"], "cartesian_positions_angstrom": [[-4.646, 7.208, -16.621], [0.108, 7.745, -16.615], [0.809, 2.569, -16.605], [2.631, 6.694, -16.587], [-2.129, 6.173, -16.577], [-6.864, 5.665, -16.508], [-2.499, 8.797, -16.491], [0.426, 5.14, -16.481], [-1.755, 3.613, -16.435], [-5.049, 9.783, -16.438], [-4.329, 4.66, -16.33], [-1.367, 7.576, -14.482], [1.106, 6.532, -14.422], [-6.17, 6.973, -14.35], [-0.664, 2.386, -14.306], [1.414, 3.933, -14.284], [-3.273, 3.437, -14.249], [3.622, 5.546, -14.258], [-1.096, 5.032, -14.24], [-4.075, 8.589, -14.248], [-3.601, 6.093, -14.182], [-5.866, 4.404, -13.939], [-2.551, 7.797, -12.263], [-4.064, 4.645, -12.185], [-2.108, 2.519, -12.168], [-0.014, 4.077, -12.132], [-5.624, 8.548, -12.106], [-3.606, 10.215, -12.104], [-5.95, 7.184, -10.081], [1.95, 7.016, -10.051], [-1.973, 7.053, -10.032], [-0.012, 5.548, -10.058], [-3.952, 11.453, -9.97], [-4.006, 5.687, -9.937], [-2.022, 2.794, -8.035], [-2.01, 8.493, -8.025], [-6.004, 8.527, -8.013], [-3.991, 9.935, -8.051], [-0.019, 4.202, -8.028], [-4.019, 4.21, -8.022], [-4.015, 5.667, -6.022], [-2.007, 7.089, -6.022], [4.015, 5.667, -6.022], [-6.022, 7.089, -6.022], [0.0, 5.667, -6.022], [-2.007, 1.422, -6.022], [-2.007, 8.5, -4.015], [2.007, 2.833, -4.015], [-2.007, 2.833, -4.015], [-4.015, 4.245, -4.015], [-4.015, 9.911, -4.015], [0.0, 4.245, -4.015], [-4.015, 5.667, -2.007], [-2.007, 7.089, -2.007], [4.015, 5.667, -2.007], [-6.022, 7.089, -2.007], [0.0, 5.667, -2.007], [-2.007, 1.422, -2.007], [-2.007, 8.5, 0.0], [-6.022, 8.5, 0.0], [-2.007, 2.833, 0.0], [-4.015, 4.245, 0.0], [-4.015, 9.911, 0.0], [0.0, 4.245, 0.0], [-4.015, 5.667, 2.007], [-2.007, 7.089, 2.007], [4.015, 5.667, 2.007], [-6.022, 7.089, 2.007], [0.0, 5.667, 2.007], [-2.007, 1.422, 2.007], [-2.007, 8.5, 4.015], [-6.022, 8.5, 4.015], [-2.007, 2.833, 4.015], [-4.015, 4.245, 4.015], [-4.015, 9.911, 4.015], [0.0, 4.245, 4.015], [-4.015, 5.667, 6.022], [-2.007, 7.089, 6.022], [4.015, 5.667, 6.022], [-6.022, 7.089, 6.022], [0.0, 5.667, 6.022], [-2.007, 1.422, 6.022], [-0.006, 4.197, 7.993], [-4.015, 4.264, 8.036], [-4.017, 9.915, 8.047], [-1.997, 8.516, 8.018], [-2.031, 2.814, 8.04], [-6.018, 8.483, 8.051], [-0.025, 5.654, 9.942], [-3.981, 11.361, 10.048], [-4.032, 5.664, 10.066], [-1.989, 7.065, 9.997], [1.979, 7.034, 10.057], [-6.028, 7.132, 10.113], [-0.135, 4.207, 11.903], [-2.209, 2.962, 11.898], [-1.771, 8.561, 11.896], [-3.915, 9.731, 11.933], [-4.028, 4.517, 12.187], [-6.079, 8.524, 12.192], [-0.855, 5.032, 14.131], [-3.434, 10.359, 14.18], [-1.395, 7.654, 14.249], [-5.808, 7.032, 14.256], [-1.982, 2.256, 14.28], [1.824, 4.472, 14.433], [0.322, 7.836, 16.146], [-4.102, 4.712, 16.158], [1.058, 2.678, 16.184], [-1.955, 6.23, 16.287], [-2.248, 8.871, 16.286], [-1.546, 3.721, 16.29], [-6.612, 5.729, 16.302], [-4.387, 7.269, 16.318], [-1.136, 1.094, 16.308], [-4.782, 9.848, 16.456], [0.639, 5.266, 16.461], [-0.499, 2.524, 18.425], [-5.981, 7.164, 18.439], [-1.231, 7.676, 18.436], [-3.074, 3.554, 18.524], [1.325, 6.673, 18.514], [1.673, 4.053, 18.572], [-3.762, 8.674, 18.582], [-4.148, 11.281, 18.578], [-3.424, 6.104, 18.582], [-0.881, 5.098, 18.627], [-5.624, 4.586, 18.636], [-1.138, 1.137, 20.806], [-1.503, 3.694, 20.794], [-4.047, 4.73, 20.841], [-6.61, 5.777, 20.804], [0.698, 5.258, 20.813], [-1.873, 6.296, 20.804], [-4.432, 7.307, 20.82], [1.056, 2.669, 20.824], [0.32, 7.825, 20.806], [-2.223, 8.857, 20.829], [-4.779, 9.893, 20.83], [-4.15, 11.279, 23.096], [-0.511, 2.512, 23.074], [-3.072, 3.553, 23.082], [-5.62, 4.601, 23.099], [1.681, 4.066, 23.087], [-0.869, 5.095, 23.068], [-3.414, 6.12, 23.09], [-5.985, 7.142, 23.102], [1.33, 6.63, 23.107], [-1.237, 7.664, 23.074], [-3.806, 8.703, 23.092]]}, "structure_relaxed_in_r2scan": {"lattice_angstrom": [[4.015, 5.667, 0.0], [-8.029, 5.667, 0.0], [-2.313, 1.171, 41.935]], "species": ["Re", "Re", "Re", "Re", "Re", "Re", "Re", "Re", "Re", "Re", "Re", "Re", "Re", "Al", "Re", "Re", "Re", "Re", "Re", "Re", "Re", "Re", "Al", "As", "Al", "As", "Al", "As", "As", "As", "As", "Ga", "Ga", "Ga", "Al", "Al", "Al", "As", "As", "As", "Ga", "As", "Ga", "As", "Ga", "As", "Al", "Al", "Al", "As", "As", "As", "Ga", "As", "Ga", "As", "Ga", "As", "Al", "Al", "Al", "As", "As", "As", "Ga", "As", "Ga", "As", "Ga", "As", "Al", "Al", "Al", "As", "As", "As", "Ga", "As", "Ga", "As", "Ga", "As", "As", "As", "As", "Al", "Al", "Al", "Ga", "Ga", "Ga", "As", "As", "As", "As", "Al", "Al", "As", "As", "Al", "Ga", "Ga", "As", "As", "As", "As", "Re", "Ga", "Re", "Re", "Re", "Re", "Re", "Re", "Re", "Re", "Re", "Re", "Re", "Re", "Re", "Re", "Re", "Re", "Re", "Re", "Re", "Re", "Re", "Re", "Re", "Re", "Re", "Re", "Re", "Re", "Re", "Re", "Re", "Re", "Re", "Re", "Re", "Re", "Re", "Re", "Re", "Re", "Re", "Re"], "cartesian_positions_angstrom": [[-4.637, 7.195, -16.67], [0.099, 7.734, -16.624], [0.824, 2.568, -16.623], [2.595, 6.697, -16.559], [-2.124, 6.174, -16.567], [-6.874, 5.664, -16.545], [-2.49, 8.789, -16.443], [0.414, 5.142, -16.436], [-1.757, 3.625, -16.49], [-5.059, 9.791, -16.433], [-4.346, 4.667, -16.313], [-1.302, 7.582, -14.477], [1.13, 6.528, -14.332], [-6.141, 6.943, -14.371], [-0.659, 2.386, -14.411], [1.41, 3.92, -14.307], [-3.239, 3.464, -14.308], [3.642, 5.548, -14.278], [-1.096, 5.051, -14.228], [-4.042, 8.596, -14.305], [-3.58, 6.108, -14.191], [-5.849, 4.36, -13.855], [-2.541, 7.784, -12.268], [-3.998, 4.637, -12.186], [-2.089, 2.506, -12.208], [-0.012, 4.078, -12.104], [-5.676, 8.504, -12.146], [-3.67, 10.173, -12.082], [-5.954, 7.167, -10.082], [1.947, 7.054, -10.038], [-1.985, 7.061, -10.014], [-0.014, 5.572, -10.07], [-3.984, 11.458, -9.969], [-3.998, 5.676, -9.936], [-2.019, 2.81, -8.031], [-2.018, 8.499, -8.028], [-6.012, 8.524, -8.027], [-4.002, 9.941, -8.04], [-0.016, 4.222, -8.024], [-4.024, 4.215, -8.0], [-4.015, 5.667, -6.022], [-2.007, 7.089, -6.022], [4.015, 5.667, -6.022], [-6.022, 7.089, -6.022], [0.0, 5.667, -6.022], [-2.007, 1.422, -6.022], [-2.007, 8.5, -4.015], [2.007, 2.833, -4.015], [-2.007, 2.833, -4.015], [-4.015, 4.245, -4.015], [-4.015, 9.911, -4.015], [0.0, 4.245, -4.015], [-4.015, 5.667, -2.007], [-2.007, 7.089, -2.007], [4.015, 5.667, -2.007], [-6.022, 7.089, -2.007], [0.0, 5.667, -2.007], [-2.007, 1.422, -2.007], [-2.007, 8.5, 0.0], [-6.022, 8.5, 0.0], [-2.007, 2.833, 0.0], [-4.015, 4.245, 0.0], [-4.015, 9.911, 0.0], [0.0, 4.245, 0.0], [-4.015, 5.667, 2.007], [-2.007, 7.089, 2.007], [4.015, 5.667, 2.007], [-6.022, 7.089, 2.007], [0.0, 5.667, 2.007], [-2.007, 1.422, 2.007], [-2.007, 8.5, 4.015], [-6.022, 8.5, 4.015], [-2.007, 2.833, 4.015], [-4.015, 4.245, 4.015], [-4.015, 9.911, 4.015], [0.0, 4.245, 4.015], [-4.015, 5.667, 6.022], [-2.007, 7.089, 6.022], [4.015, 5.667, 6.022], [-6.022, 7.089, 6.022], [0.0, 5.667, 6.022], [-2.007, 1.422, 6.022], [-0.006, 4.198, 7.982], [-4.014, 4.271, 8.036], [-4.015, 9.924, 8.04], [-1.998, 8.518, 8.021], [-2.032, 2.814, 8.043], [-6.017, 8.487, 8.054], [-0.024, 5.645, 9.931], [-3.97, 11.355, 10.05], [-4.038, 5.664, 10.079], [-1.988, 7.054, 9.98], [1.98, 7.02, 10.037], [-6.026, 7.14, 10.109], [-0.148, 4.201, 11.895], [-2.228, 2.966, 11.857], [-1.755, 8.552, 11.881], [-3.906, 9.726, 11.926], [-4.03, 4.524, 12.201], [-6.082, 8.549, 12.187], [-0.814, 5.048, 14.129], [-3.294, 10.282, 14.186], [-1.402, 7.62, 14.241], [-5.854, 7.086, 14.25], [-2.019, 2.321, 14.282], [1.875, 4.644, 14.404], [0.331, 7.867, 16.169], [-4.105, 4.762, 16.121], [1.075, 2.72, 16.206], [-1.95, 6.266, 16.339], [-2.265, 8.91, 16.299], [-1.532, 3.774, 16.313], [-6.626, 5.776, 16.342], [-4.386, 7.314, 16.306], [-1.116, 1.159, 16.306], [-4.782, 9.92, 16.44], [0.666, 5.314, 16.494], [-0.488, 2.576, 18.442], [-5.965, 7.208, 18.42], [-1.217, 7.699, 18.418], [-3.074, 3.603, 18.493], [1.361, 6.724, 18.54], [1.704, 4.091, 18.552], [-3.752, 8.713, 18.565], [-4.149, 11.331, 18.589], [-3.436, 6.128, 18.584], [-0.832, 5.141, 18.694], [-5.628, 4.61, 18.656], [-1.123, 1.17, 20.871], [-1.518, 3.725, 20.823], [-4.051, 4.753, 20.927], [-6.613, 5.813, 20.824], [0.7, 5.294, 20.834], [-1.888, 6.335, 20.828], [-4.441, 7.336, 20.856], [1.075, 2.717, 20.882], [0.313, 7.86, 20.839], [-2.219, 8.888, 20.864], [-4.767, 9.91, 20.838], [-4.113, 11.335, 23.099], [-0.484, 2.588, 23.057], [-3.054, 3.604, 23.145], [-5.625, 4.651, 23.097], [1.692, 4.142, 23.134], [-0.861, 5.157, 23.083], [-3.405, 6.178, 23.098], [-5.969, 7.202, 23.139], [1.361, 6.694, 23.136], [-1.212, 7.71, 23.098], [-3.802, 8.774, 23.121]]}}, {"contact_face": "(0001)", "contact_strains_percent": [-3.0, -5.1], "area_angstrom2": 91.0, "formula": "Al29As61Ga32Re104", "electron_barrier_eV": 0.55, "hole_barrier_eV": 1.19, "interface_energy_J_per_m2": 1.89, "k_mesh": [4, 2, 1], "largest_force_eV_per_angstrom": 0.091, "relaxation_settled": true, "thickest_mixed_layer_angstrom": 0.1, "contact_atoms": 104, "contact_atoms_over_3.6_angstrom_from_the_semiconductors": 72, "structure_from_the_learned_potential": {"lattice_angstrom": [[-8.029, 0.0, 0.0], [-4.015, -11.333, 0.0], [1.271, 2.551, 46.276]], "species": ["Re", "Re", "Re", "Re", "Re", "Re", "Re", "Re", "Re", "Re", "Re", "Re", "Re", "Re", "Re", "Re", "Re", "Re", "Re", "Re", "Re", "Re", "Re", "Re", "Re", "Re", "Re", "Re", "Re", "Ga", "As", "Ga", "As", "As", "As", "Ga", "Ga", "Al", "Al", "As", "As", "Al", "Al", "Al", "As", "As", "As", "As", "As", "As", "Ga", "Ga", "Ga", "Ga", "Al", "Al", "Al", "Al", "As", "As", "As", "As", "Ga", "As", "Ga", "As", "Ga", "As", "Ga", "As", "Al", "Al", "Al", "Al", "As", "As", "As", "As", "Ga", "As", "Ga", "As", "Ga", "As", "Ga", "As", "Al", "Al", "Al", "Al", "As", "As", "As", "As", "Ga", "As", "Ga", "As", "Ga", "As", "Ga", "As", "Al", "Al", "Al", "Al", "As", "As", "As", "As", "Ga", "As", "Ga", "As", "Ga", "As", "Ga", "As", "As", "As", "As", "As", "Al", "Al", "Al", "Al", "Ga", "Ga", "Ga", "As", "Ga", "As", "As", "As", "As", "As", "Al", "Al", "As", "As", "Al", "Al", "Ga", "Ga", "Ga", "Ga", "As", "As", "As", "As", "As", "Re", "Re", "Re", "Re", "Re", "Re", "Re", "Re", "Re", "Re", "Re", "Re", "Re", "Re", "Re", "Re", "Re", "Re", "Re", "Re", "Re", "Re", "Re", "Re", "Re", "Re", "Re", "Re", "Re", "Re", "Re", "Re", "Re", "Re", "Re", "Re", "Re", "Re", "Re", "Re", "Re", "Re", "Re", "Re", "Re", "Re", "Re", "Re", "Re", "Re", "Re", "Re", "Re", "Re", "Re", "Re", "Re", "Re", "Re", "Re", "Re", "Re", "Re", "Re", "Re", "Re", "Re", "Re", "Re", "Re", "Re", "Re", "Re", "Re", "Re"], "cartesian_positions_angstrom": [[-10.043, -7.43, -18.689], [-3.391, -5.16, -18.667], [-7.391, -7.44, -18.649], [-8.723, -5.198, -18.62], [-4.717, -7.442, -18.592], [-8.724, -9.7, -18.546], [-6.053, -0.647, -18.539], [-11.397, -9.698, -18.525], [-7.401, -2.923, -18.519], [-3.364, -0.644, -18.511], [-0.704, -0.636, -18.497], [-4.71, -2.92, -18.488], [-2.039, -2.919, -18.459], [-6.056, -5.174, -18.468], [-6.051, -9.704, -18.42], [-3.285, -6.723, -16.454], [-2.014, -4.536, -16.358], [-4.746, 0.108, -16.357], [-6.072, -2.212, -16.339], [-7.351, 0.139, -16.327], [-10.036, -8.898, -16.341], [-6.11, -6.755, -16.347], [-7.425, -8.9, -16.299], [-4.706, -4.476, -16.276], [-3.393, -2.183, -16.248], [-8.717, -2.171, -16.253], [-4.678, -8.923, -16.24], [-7.444, -4.493, -16.26], [-2.037, 0.115, -16.182], [-8.773, -6.726, -15.857], [-2.058, -3.166, -14.342], [-4.497, -6.561, -14.298], [-6.115, -9.553, -14.236], [-10.041, -10.289, -14.236], [-5.998, -3.66, -14.224], [-8.311, -0.652, -14.123], [-3.759, -0.601, -14.118], [-6.982, -5.913, -14.043], [-9.998, -8.654, -12.268], [-8.044, -7.102, -12.16], [-3.965, -7.232, -12.044], [-6.041, -8.538, -11.985], [-6.014, -2.733, -11.968], [-2.008, -2.801, -11.918], [-8.056, -1.402, -11.864], [-3.983, -1.402, -11.861], [-6.026, -4.303, -10.094], [-10.008, -9.848, -10.085], [-2.001, -4.327, -10.047], [-6.028, -9.912, -9.987], [-8.031, -5.739, -10.078], [-4.013, -5.715, -10.068], [-8.0, 0.086, -9.95], [-4.026, 0.056, -9.928], [-6.024, -2.876, -8.047], [-2.001, -2.853, -8.038], [-10.032, -8.486, -8.026], [-6.023, -8.479, -7.999], [-8.028, -7.09, -8.035], [-4.014, -7.091, -8.039], [-8.016, -1.435, -8.034], [-4.022, -1.453, -8.018], [-8.029, -5.667, -6.022], [-10.037, -9.911, -6.022], [-4.015, -5.667, -6.022], [-6.022, -9.911, -6.022], [-4.015, 0.0, -6.022], [-6.022, -4.245, -6.022], [0.0, 0.0, -6.022], [-2.007, -4.245, -6.022], [-10.037, -8.5, -4.015], [-6.022, -8.5, -4.015], [-6.022, -2.833, -4.015], [-2.007, -2.833, -4.015], [-8.029, -7.089, -4.015], [-4.015, -7.089, -4.015], [-4.015, -1.422, -4.015], [-8.029, -1.422, -4.015], [-8.029, -5.667, -2.007], [-10.037, -9.911, -2.007], [-4.015, -5.667, -2.007], [-6.022, -9.911, -2.007], [-4.015, 0.0, -2.007], [-6.022, -4.245, -2.007], [0.0, 0.0, -2.007], [-2.007, -4.245, -2.007], [-10.037, -8.5, 0.0], [-6.022, -8.5, 0.0], [-6.022, -2.833, 0.0], [-2.007, -2.833, 0.0], [-8.029, -7.089, 0.0], [-4.015, -7.089, 0.0], [-4.015, -1.422, 0.0], [-8.029, -1.422, 0.0], [-8.029, -5.667, 2.007], [-10.037, -9.911, 2.007], [-4.015, -5.667, 2.007], [-6.022, -9.911, 2.007], [-4.015, 0.0, 2.007], [-6.022, -4.245, 2.007], [0.0, 0.0, 2.007], [-2.007, -4.245, 2.007], [-10.037, -8.5, 4.015], [-6.022, -8.5, 4.015], [-6.022, -2.833, 4.015], [-2.007, -2.833, 4.015], [-8.029, -7.089, 4.015], [-4.015, -7.089, 4.015], [-4.015, -1.422, 4.015], [-8.029, -1.422, 4.015], [-8.029, -5.667, 6.022], [-10.037, -9.911, 6.022], [-4.015, -5.667, 6.022], [-6.022, -9.911, 6.022], [-4.015, 0.0, 6.022], [-6.022, -4.245, 6.022], [0.0, 0.0, 6.022], [-2.007, -4.245, 6.022], [-4.032, -1.458, 8.014], [-8.025, -1.454, 8.027], [-4.014, -7.085, 8.035], [-8.03, -7.076, 8.04], [-6.024, -8.481, 8.005], [-10.035, -8.477, 8.017], [-6.027, -2.874, 8.039], [-2.014, -2.868, 8.059], [-4.063, 0.05, 9.921], [-7.985, 0.07, 9.933], [-4.029, -5.718, 10.068], [-6.033, -9.97, 9.958], [-8.03, -5.697, 10.071], [-10.034, -9.832, 10.073], [-6.012, -4.288, 10.086], [-2.021, -4.3, 10.116], [-7.979, -1.405, 11.87], [-4.008, -1.317, 11.913], [-2.01, -2.69, 11.95], [-6.061, -8.629, 11.954], [-4.094, -7.231, 12.016], [-8.014, -7.192, 12.021], [-5.973, -2.771, 11.998], [-10.059, -8.569, 12.217], [-3.808, -0.317, 14.137], [-7.712, -0.843, 14.179], [-7.441, -6.224, 14.2], [-4.744, -6.394, 14.22], [-10.061, -10.053, 14.282], [-6.175, -9.466, 14.287], [-6.057, -3.653, 14.283], [-2.113, -5.664, 14.365], [-2.076, -2.756, 14.411], [-6.122, -1.918, 16.272], [-4.768, -8.678, 16.292], [-3.468, -1.875, 16.292], [-7.486, -8.669, 16.313], [-0.75, -1.872, 16.342], [-6.114, -10.974, 16.348], [-8.801, -6.432, 16.386], [-11.458, -10.921, 16.385], [-3.422, -6.44, 16.406], [-7.45, -4.171, 16.41], [-2.101, -4.174, 16.423], [-10.131, -8.68, 16.433], [-6.114, -6.455, 16.452], [-8.82, -10.945, 16.434], [-4.771, -4.171, 16.423], [-6.121, -9.423, 18.487], [-7.452, -2.627, 18.547], [-4.783, -2.623, 18.552], [-6.117, -4.896, 18.578], [-6.124, -0.368, 18.575], [-2.106, -2.621, 18.582], [-3.45, -9.427, 18.596], [-0.77, -0.359, 18.591], [-3.436, -0.365, 18.592], [-8.789, -9.428, 18.617], [-8.791, -4.895, 18.62], [-3.44, -4.896, 18.63], [-7.46, -7.17, 18.651], [-4.773, -7.172, 18.655], [-10.129, -7.159, 18.651], [-8.795, -6.416, 20.912], [-3.443, -6.413, 20.914], [-10.137, -8.685, 20.898], [-6.119, -6.409, 20.892], [-4.788, -8.689, 20.9], [-11.469, -10.948, 20.886], [-7.45, -8.688, 20.899], [-6.12, -10.938, 20.871], [-0.767, -1.877, 20.865], [-8.8, -10.951, 20.882], [-3.443, -1.877, 20.879], [-2.105, -4.14, 20.887], [-6.12, -1.877, 20.875], [-4.781, -4.138, 20.878], [-7.454, -4.139, 20.883], [-8.796, -4.894, 23.138], [-3.444, -4.894, 23.165], [-10.135, -7.163, 23.182], [-6.111, -4.898, 23.156], [-4.778, -7.166, 23.163], [-3.443, -9.428, 23.184], [-7.453, -7.163, 23.166], [-6.116, -9.428, 23.201], [-0.768, -0.354, 23.146], [-8.794, -9.425, 23.173], [-3.439, -0.353, 23.155], [-2.103, -2.62, 23.16], [-6.118, -0.356, 23.181], [-4.782, -2.624, 23.138], [-7.456, -2.616, 23.138], [-8.795, -6.425, 25.426], [-3.448, -6.418, 25.461], [-10.138, -8.684, 25.459], [-6.11, -6.42, 25.447], [-4.78, -8.674, 25.471], [-11.477, -10.942, 25.472], [-7.455, -8.686, 25.457], [-6.12, -10.947, 25.463], [-0.759, -1.866, 25.429], [-8.796, -10.945, 25.456], [-3.457, -1.869, 25.417], [-2.105, -4.146, 25.408], [-6.115, -1.875, 25.44], [-4.778, -4.131, 25.431], [-7.455, -4.143, 25.345]]}, "structure_relaxed_in_r2scan": {"lattice_angstrom": [[-8.029, 0.0, 0.0], [-4.015, -11.333, 0.0], [1.253, 2.635, 46.47]], "species": ["Re", "Re", "Re", "Re", "Re", "Re", "Re", "Re", "Re", "Re", "Re", "Re", "Re", "Re", "Re", "Re", "Re", "Re", "Re", "Re", "Re", "Re", "Re", "Re", "Re", "Re", "Re", "Re", "Re", "Ga", "As", "Ga", "As", "As", "As", "Ga", "Ga", "Al", "Al", "As", "As", "Al", "Al", "Al", "As", "As", "As", "As", "As", "As", "Ga", "Ga", "Ga", "Ga", "Al", "Al", "Al", "Al", "As", "As", "As", "As", "Ga", "As", "Ga", "As", "Ga", "As", "Ga", "As", "Al", "Al", "Al", "Al", "As", "As", "As", "As", "Ga", "As", "Ga", "As", "Ga", "As", "Ga", "As", "Al", "Al", "Al", "Al", "As", "As", "As", "As", "Ga", "As", "Ga", "As", "Ga", "As", "Ga", "As", "Al", "Al", "Al", "Al", "As", "As", "As", "As", "Ga", "As", "Ga", "As", "Ga", "As", "Ga", "As", "As", "As", "As", "As", "Al", "Al", "Al", "Al", "Ga", "Ga", "Ga", "As", "Ga", "As", "As", "As", "As", "As", "Al", "Al", "As", "As", "Al", "Al", "Ga", "Ga", "Ga", "Ga", "As", "As", "As", "As", "As", "Re", "Re", "Re", "Re", "Re", "Re", "Re", "Re", "Re", "Re", "Re", "Re", "Re", "Re", "Re", "Re", "Re", "Re", "Re", "Re", "Re", "Re", "Re", "Re", "Re", "Re", "Re", "Re", "Re", "Re", "Re", "Re", "Re", "Re", "Re", "Re", "Re", "Re", "Re", "Re", "Re", "Re", "Re", "Re", "Re", "Re", "Re", "Re", "Re", "Re", "Re", "Re", "Re", "Re", "Re", "Re", "Re", "Re", "Re", "Re", "Re", "Re", "Re", "Re", "Re", "Re", "Re", "Re", "Re", "Re", "Re", "Re", "Re", "Re", "Re"], "cartesian_positions_angstrom": [[-10.026, -7.404, -18.686], [-3.362, -5.134, -18.78], [-7.354, -7.432, -18.769], [-8.706, -5.173, -18.681], [-4.666, -7.43, -18.548], [-8.683, -9.68, -18.573], [-6.011, -0.617, -18.481], [-11.371, -9.692, -18.65], [-7.36, -2.906, -18.606], [-3.34, -0.657, -18.663], [-0.661, -0.65, -18.548], [-4.683, -2.908, -18.513], [-2.006, -2.92, -18.361], [-6.021, -5.176, -18.431], [-6.013, -9.7, -18.457], [-3.282, -6.718, -16.453], [-1.997, -4.5, -16.363], [-4.686, 0.138, -16.406], [-6.012, -2.213, -16.376], [-7.32, 0.137, -16.392], [-10.029, -8.899, -16.377], [-6.041, -6.776, -16.358], [-7.349, -8.924, -16.317], [-4.653, -4.461, -16.326], [-3.362, -2.133, -16.22], [-8.661, -2.148, -16.215], [-4.642, -8.966, -16.275], [-7.398, -4.446, -16.339], [-1.991, 0.11, -16.392], [-8.699, -6.715, -16.289], [-2.026, -3.169, -14.324], [-4.583, -6.275, -14.267], [-6.066, -9.738, -14.176], [-10.001, -10.276, -14.245], [-5.998, -3.84, -14.209], [-8.269, -0.526, -14.12], [-3.752, -0.509, -14.098], [-7.231, -6.06, -14.187], [-10.011, -8.617, -12.282], [-8.04, -7.12, -12.124], [-3.983, -7.175, -12.084], [-6.024, -8.534, -12.012], [-6.02, -2.744, -12.011], [-2.004, -2.781, -11.902], [-8.044, -1.39, -11.875], [-3.995, -1.397, -11.866], [-6.02, -4.286, -10.088], [-10.028, -9.832, -10.089], [-2.002, -4.325, -10.034], [-6.022, -9.908, -9.994], [-8.021, -5.722, -10.08], [-4.016, -5.718, -10.078], [-7.996, 0.078, -9.947], [-4.04, 0.07, -9.94], [-6.021, -2.864, -8.052], [-2.006, -2.845, -8.045], [-10.033, -8.479, -8.038], [-6.02, -8.481, -8.012], [-8.023, -7.079, -8.03], [-4.015, -7.079, -8.03], [-8.019, -1.431, -8.015], [-4.023, -1.433, -8.011], [-8.029, -5.667, -6.022], [-10.037, -9.911, -6.022], [-4.015, -5.667, -6.022], [-6.022, -9.911, -6.022], [-4.015, 0.0, -6.022], [-6.022, -4.245, -6.022], [0.0, 0.0, -6.022], [-2.007, -4.245, -6.022], [-10.037, -8.5, -4.015], [-6.022, -8.5, -4.015], [-6.022, -2.833, -4.015], [-2.007, -2.833, -4.015], [-8.029, -7.089, -4.015], [-4.015, -7.089, -4.015], [-4.015, -1.422, -4.015], [-8.029, -1.422, -4.015], [-8.029, -5.667, -2.007], [-10.037, -9.911, -2.007], [-4.015, -5.667, -2.007], [-6.022, -9.911, -2.007], [-4.015, 0.0, -2.007], [-6.022, -4.245, -2.007], [0.0, 0.0, -2.007], [-2.007, -4.245, -2.007], [-10.037, -8.5, 0.0], [-6.022, -8.5, 0.0], [-6.022, -2.833, 0.0], [-2.007, -2.833, 0.0], [-8.029, -7.089, 0.0], [-4.015, -7.089, 0.0], [-4.015, -1.422, 0.0], [-8.029, -1.422, 0.0], [-8.029, -5.667, 2.007], [-10.037, -9.911, 2.007], [-4.015, -5.667, 2.007], [-6.022, -9.911, 2.007], [-4.015, 0.0, 2.007], [-6.022, -4.245, 2.007], [0.0, 0.0, 2.007], [-2.007, -4.245, 2.007], [-10.037, -8.5, 4.015], [-6.022, -8.5, 4.015], [-6.022, -2.833, 4.015], [-2.007, -2.833, 4.015], [-8.029, -7.089, 4.015], [-4.015, -7.089, 4.015], [-4.015, -1.422, 4.015], [-8.029, -1.422, 4.015], [-8.029, -5.667, 6.022], [-10.037, -9.911, 6.022], [-4.015, -5.667, 6.022], [-6.022, -9.911, 6.022], [-4.015, 0.0, 6.022], [-6.022, -4.245, 6.022], [0.0, 0.0, 6.022], [-2.007, -4.245, 6.022], [-4.027, -1.443, 8.007], [-8.02, -1.439, 8.016], [-4.008, -7.073, 8.025], [-8.025, -7.06, 8.034], [-6.02, -8.473, 8.013], [-10.029, -8.468, 8.024], [-6.023, -2.864, 8.046], [-2.009, -2.853, 8.065], [-4.059, 0.051, 9.937], [-7.971, 0.072, 9.942], [-4.015, -5.709, 10.07], [-6.024, -9.969, 9.945], [-8.025, -5.68, 10.077], [-10.028, -9.819, 10.066], [-6.001, -4.283, 10.073], [-2.014, -4.274, 10.109], [-7.968, -1.38, 11.888], [-4.016, -1.309, 11.939], [-1.996, -2.666, 11.967], [-6.057, -8.624, 11.95], [-4.1, -7.197, 12.028], [-8.003, -7.174, 12.026], [-5.982, -2.773, 12.004], [-10.06, -8.528, 12.208], [-3.856, -0.291, 14.172], [-7.562, -0.877, 14.231], [-7.42, -6.287, 14.259], [-4.758, -6.33, 14.249], [-10.063, -9.996, 14.278], [-6.173, -9.464, 14.291], [-6.072, -3.599, 14.324], [-2.09, -5.629, 14.412], [-2.031, -2.709, 14.449], [-6.094, -1.847, 16.353], [-4.764, -8.597, 16.3], [-3.45, -1.795, 16.324], [-7.47, -8.589, 16.342], [-0.739, -1.78, 16.396], [-6.093, -10.885, 16.425], [-8.777, -6.344, 16.467], [-11.458, -10.844, 16.434], [-3.422, -6.362, 16.456], [-7.44, -4.087, 16.45], [-2.079, -4.097, 16.51], [-10.117, -8.622, 16.454], [-6.091, -6.381, 16.518], [-8.784, -10.856, 16.494], [-4.751, -4.075, 16.462], [-6.106, -9.344, 18.448], [-7.443, -2.537, 18.611], [-4.772, -2.53, 18.674], [-6.103, -4.807, 18.561], [-6.118, -0.268, 18.518], [-2.098, -2.524, 18.54], [-3.434, -9.333, 18.645], [-0.751, -0.261, 18.748], [-3.428, -0.281, 18.666], [-8.779, -9.336, 18.742], [-8.772, -4.799, 18.769], [-3.429, -4.806, 18.737], [-7.446, -7.091, 18.736], [-4.762, -7.086, 18.773], [-10.112, -7.046, 18.593], [-8.794, -6.338, 20.995], [-3.407, -6.327, 21.013], [-10.131, -8.567, 20.972], [-6.109, -6.302, 20.984], [-4.789, -8.609, 20.991], [-11.43, -10.857, 20.975], [-7.414, -8.603, 20.988], [-6.115, -10.823, 20.964], [-0.771, -1.807, 20.95], [-8.801, -10.877, 20.957], [-3.409, -1.786, 20.986], [-2.097, -4.023, 20.977], [-6.115, -1.765, 20.962], [-4.786, -4.057, 20.953], [-7.421, -4.053, 21.002], [-8.782, -4.807, 23.173], [-3.433, -4.792, 23.224], [-10.123, -7.073, 23.434], [-6.093, -4.804, 23.384], [-4.767, -7.07, 23.184], [-3.435, -9.337, 23.245], [-7.439, -7.079, 23.249], [-6.101, -9.334, 23.441], [-0.761, -0.261, 23.129], [-8.788, -9.34, 23.136], [-3.432, -0.262, 23.259], [-2.094, -2.529, 23.375], [-6.109, -0.263, 23.459], [-4.778, -2.522, 23.125], [-7.448, -2.518, 23.217], [-8.758, -6.312, 25.573], [-3.445, -6.312, 25.553], [-10.111, -8.61, 25.578], [-6.092, -6.341, 25.565], [-4.746, -8.567, 25.597], [-11.484, -10.85, 25.579], [-7.461, -8.587, 25.574], [-6.09, -10.883, 25.567], [-0.737, -1.753, 25.558], [-8.768, -10.839, 25.607], [-3.467, -1.778, 25.544], [-2.08, -4.073, 25.559], [-6.09, -1.818, 25.593], [-4.743, -4.034, 25.577], [-7.457, -4.05, 25.456]]}}], "notes_on_the_results": {"notes": ["the search could add or remove atoms at the chemical potentials given, as if from a reservoir, and the interface energy includes what that gained; had the two crystals been their only source, with pure elements left over or the alloy's proportions shifted, the same cells would give 1.81 J/m², or less if those elements reacted in turn"]}, "run_times": ["structure search with the learned potential PET-MAD, 3 runs (150 to 226 atoms): 983 to 1,459 s each on 16 vCPUs (AMD EPYC).", "r²SCAN relaxation in our DFT code, 2 runs (150 to 169 atoms): 901 to 1,213 s each on 16 vCPUs (AMD EPYC, Intel Xeon).", "r²SCAN single point in our DFT code (169 atoms): 761 s on 60 vCPUs (AMD EPYC).", "r²SCAN single point in our DFT code, 2 runs (150 to 226 atoms): 189 to 249 s each on 60 vCPUs (AMD EPYC).", "r²SCAN relaxation in our DFT code (226 atoms): 847 s on 60 vCPUs (AMD EPYC)."]}